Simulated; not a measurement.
{"formula": "BaCaGeSe4", "space_group": "P2_1/m", "property": "orbital make-up of the electronic states", "method": {"name": "r²SCAN+rVV10, with Löwdin's projections of the states", "program": "our DFT code", "known_error": "In our tests on 61 crystals, our DFT code and VASP agreed within 0.05 eV on a centre and 1 point on a share nine times in ten, but another choice of orbitals often changes a share by 10 to 60% of itself, and typically moves a centre by 0.1 eV, or by 0.3 for an early metal's d and 0.7 for a metal's p."}, "notes": ["Our DFT code projects the states on free atoms' orbitals, made orthogonal by Löwdin's method, and our own script averages over energy, so counts and shares are approximate.", "A shell's centre is the mean energy of the middle 80% of its filled states, over all its element's atoms, and its marks are the means around their 10% and 90% points. Its count includes its share of the bonds, so a formally empty shell has one too.", "Energies are from the valence-band top, and states are counted down to −17 eV. A shell may have gaps between its marks, so its centre is a mean and needn't be a level. Weight in a distant band can pull a mark far out, and the centre too.", "The shares of the highest filled and the lowest empty state are means over any states that are degenerate with them. Those within 0.3 eV can differ, since a flatter band nearby can outweigh that state.", "The rest of the states lies in shells that aren't named, such as most elements' outer s, or in no orbital, as between the atoms. Most metals' empty p shells aren't projected on, so their neighbours' counts and shares take in part of that weight.", "The empty d shells of Ba and Ca are projected on for the shares, and not for the counts.", "The d shells of Ba and Ca are wide enough to take in part of the neighbours' states, so their weight in the filled states can be too high.", "These states are calculated without spin–orbit coupling, which would split Ba 5p and Se 4p.", "The remaining notes are on the crystal's structure and ground state.", "The gap in r²SCAN+rVV10 is typically 20 to 30% too narrow, by our tests."], "values": {"filled_shells": {"Ba 5p": {"electrons_per_atom": 6.0, "centre_eV": -12.87, "lower_mark_eV": -13.5, "upper_mark_eV": -12.0}, "Ge 4s": {"electrons_per_atom": 1.2, "centre_eV": -9.77, "lower_mark_eV": -14.0, "upper_mark_eV": -7.3}, "Ge 4p": {"electrons_per_atom": 2.3, "centre_eV": null, "lower_mark_eV": null, "upper_mark_eV": -3.0}, "Se 4p": {"electrons_per_atom": 4.9, "centre_eV": -2.03, "lower_mark_eV": -4.5, "upper_mark_eV": -0.8}}, "shares_within_0.3_eV_of_the_valence_band_top_percent": {"Se 4p": 96, "Ca 3d": 1, "Ba 5d": 1, "the rest": 2}, "shares_within_0.3_eV_of_the_conduction_band_bottom_percent": {"Se 4p": 41, "Ge 4s": 30, "Ba 5d": 11, "Ca 3d": 5, "Ge 4p": 1, "the rest": 12}, "shares_of_the_highest_filled_state_percent": {"Se 4p": 97, "the rest": 2}, "shares_of_the_lowest_empty_state_percent": {"Se 4p": 43, "Ge 4s": 33, "Ba 5d": 4, "Ca 3d": 4, "the rest": 15}}, "structure": {"cell": {"a": 6.888, "b": 7.008, "c": 8.628, "beta": 107.53}, "sites": [["Ba", "2e", 0.2515, 0.25, 0.0622], ["Ca", "2e", 0.2369, 0.25, 0.5585], ["Ge", "2e", 0.7802, 0.25, 0.6819], ["Se", "2e", 0.575, 0.25, 0.4137], ["Se", "2e", 0.5924, 0.25, 0.869], ["Se", "4f", 0.0062, 0.5088, 0.7316]], "relaxed_in": "r²SCAN+rVV10", "starting_structure": "a calculated one from the Alexandria database"}, "ground_state": {"method": "r²SCAN+rVV10", "program": "our DFT code", "energy_above_hull_meV_per_atom": 31, "magnetic_order": "none"}, "notes_on_the_results": {"notes": ["Part of Ge 4p lies far down, among the s bands, which pull its lower mark down to −12.6 eV, and can pull its centre too, which comes out at −5.85 eV, so neither is given as a value.", "The highest energy at which Ba 5p holds most of the states is −12.62 eV, and the next band begins 0.05 eV above that."]}, "run_times": {"this_property": ["Our DFT code, r²SCAN+rVV10 single point with density of states, 2 runs (14 atoms, 48 k-points, 504-point k-mesh for the density of states): 49 to 55 s each on 16 vCPUs (AMD EPYC).", "Of these, the runs added for the analysis of the shells (methods run: r²SCAN+rVV10) used 13 vCPU-minutes.", "Of these, the runs added for the analysis of the band edges (methods run: r²SCAN+rVV10) used 15 vCPU-minutes.", "A calculation may also rest on runs that weren't added for it."]}}